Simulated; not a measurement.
{"formula": "W2CoRh5", "space_group": "Amm2", "property": "plasma frequency and Fermi velocity", "method": {"name": "r²SCAN", "program": "The DFT code and BoltzTraP2 26.3.1", "known_error": "In our tests on 28 metals, its plasma frequencies missed the measured ones by 13% in the median and were mostly too high, most of all in the magnets Fe and FeSn, at 1.7 and 2.6 times the measured."}, "notes": ["BoltzTraP2 interpolated the bands from 2112 irreducible k-points. The sums over the Fermi surface are at 300 K, without spin–orbit coupling. The plasma frequency is Drude's, unscreened. All electrons are taken to have one mean free path λ, which isn't calculated. Correlations that make electrons heavier are left out.", "These are the figures of the magnetic order that is given, and can change much with that order.", "The remaining notes are on the crystal's structure and ground state.", "r²SCAN puts the magnetic metals Cr, Fe and Co too low in energy beside many of their compounds, so one that has been made can seem unstable, most of all where that element is among its competing phases.", "r²SCAN can give a metal moments that are too large, or that the real one lacks, and can choose the wrong order."], "structure": {"cell": {"a": 4.322, "b": 5.424, "c": 9.377}, "sites": [["W", "2a", 0, 0, 0], ["W", "2b", 0.5, 0, 0.3376], ["Co", "2a", 0, 0, 0.5007], ["Rh", "2b", 0.5, 0, 0.8317], ["Rh", "4d", 0, 0.25, 0.2524], ["Rh", "4e", 0.5, 0.247, 0.5797]], "relaxed_in": "r²SCAN", "starting_structure": "a calculated one from the Open Quantum Materials Database"}, "values": {"plasma_frequency_eV": 3.62, "rms_fermi_velocity_1e5_m_per_s": 3.84, "resistivity_times_mean_free_path_1e-16_ohm_m2": 16.5, "lowest_plasma_frequency_eV": 3.05, "highest_plasma_frequency_eV": 4.0, "resistivity_times_mean_free_path_along_best_axis_1e-16_ohm_m2": 13.9, "resistivity_times_mean_free_path_along_worst_axis_1e-16_ohm_m2": 20.7, "spin_polarisation_of_current_percent": -32}, "ground_state": {"method": "r²SCAN", "program": "dft", "energy_above_hull_meV_per_atom": 23, "magnetic_order": "ferromagnetic"}, "notes_on_the_results": {"notes": ["The plasma frequency is 4.00 eV along b, 3.73 along c and 3.05 along a, with a root mean square of 3.62.", "The resistivity times λ is 13.9 × 10⁻¹⁶ Ω m² along b, 16.4 along c and 20.7 along a, with a harmonic mean of 16.5.", "The mean plasma frequency is 2.11 eV for the majority spin and 2.94 eV for the minority spin, which add in squares. In these sums the two spins have 0.15 and 0.31 states per eV and atom, with root-mean-square velocities of 3.91 and 3.80 × 10⁵ m/s. With one relaxation time, the current's spin polarisation is 32%, in favour of the minority spin."]}, "run_times": {"this_property": ["r²SCAN single point with band energies, 11 runs (8 atoms, 1,344 k-points, spin-polarised): from 31 s (bands at 135 k-points) to 64 s (bands at 320 k-points) on 16 vCPUs (AMD EPYC), summing to 9.0 min.", "BoltzTraP2, band interpolation and Boltzmann transport, 4 runs (8 atoms): from 13 s (15 bands, 135 irreducible k-points) to 53 s (16 bands, 2,112 irreducible k-points) on 4 vCPUs (AMD EPYC), summing to 1.7 min.", "Together these used 2.5 vCPU-hours."]}}